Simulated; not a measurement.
{"formula": "SrZrO3", "space_group": "Pnma", "property": "an insulator's optical gap, which is its quasiparticle gap less the exciton's binding", "method": {"name": "G₀W₀ with the Bethe–Salpeter equation, starting from the crystal as relaxed in r²SCAN", "program": "dft", "as_run": ["Optical gap by G₀W₀ and the Bethe–Salpeter equation, in the DFT code, from r²SCAN's states on its structure from r²SCAN. Spin–orbit coupling, phonons and the ions' screening are left out."], "by_quantity": ["optical gap: G₀W₀ and the Bethe–Salpeter equation, for the lowest exciton, which may be dark or indirect"], "in_general": "The lowest singlet exciton's binding energy is taken off G₀W₀'s gap from r²SCAN, which copper can make 1 eV too low. Spin–orbit coupling, phonons and the ions' screening are left out. The result missed 45 measured optical gaps above 3 eV by 0.4 eV on average, against HSE06's 0.8. It was 0.3 eV too high in d⁰ and f⁰ oxides under 5 eV, probably partly because our basis is incomplete, and averaged 0.3 too low above 5 eV. The DFT code calculates the quasiparticle levels and solves the equation. Our own scripts extrapolate both in k-points and basis, subtract the binding from the gap, and use the Wannier–Mott formula for an exciton that is too wide.", "caveats": ["No parameter was fitted to measurement, but r²SCAN is G₀W₀'s usual start here because it came nearest to measured gaps in tests, which may have included this crystal."]}, "notes": ["Optical gap by G₀W₀ and the Bethe–Salpeter equation, in the DFT code, from r²SCAN's states on its structure from r²SCAN. Spin–orbit coupling, phonons and the ions' screening are left out."], "caution": "Some of these results are doubtful; see the notes after them.", "values": {"optical_gap_by_G₀W₀_and_the_Bethe–Salpeter_equation_in_eV": 5.33, "energy_of_the_lowest_direct_exciton_by_G₀W₀_and_the_Bethe–Salpeter_equation_in_eV": 5.36, "excess_of_the_least_direct_gap_over_the_band_gap_by_G₀W₀_before_the_exciton_in_eV": 0.03, "binding_energy_of_the_exciton_that_the_optical_gap_counts_in_eV": 0.57, "band_gap_by_G₀W₀_before_the_exciton_in_eV": 5.9, "is_found_to_have_a_dark_or_weak_lowest_exciton_with_no_bright_line_within_0.4_eV_(counted_as_no_if_its_brightness_isn't_calculated)": false}, "structure": {"cell": {"a": 5.839, "b": 8.209, "c": 5.794}, "sites": [["Sr", "4c", 0.0303, 0.25, 0.4933], ["Zr", "4a", 0, 0, 0], ["O", "4c", 0.4814, 0.25, 0.5744], ["O", "8d", 0.2147, 0.5393, 0.7145]], "relaxed_in": "r²SCAN", "starting_structure": "a measured one from the Crystallography Open Database"}, "notes_on_the_results": {"notes": ["Band gap by G₀W₀: 5.90 eV, indirect, from the zone-boundary point k = (0.5, 0, 0.5) to Γ. The least direct gap is 5.93 eV, at Γ. Other k-points, in another valley or along a flat band, lie so near an edge in energy that whether the gap is direct is too close to tell. Taken at face value, the valence band is 0.01 eV lower at a point near k = (0, 0.08, 0.12) than at the zone-boundary point k = (0.5, 0, 0.5). In r²SCAN the valence-band top is at a point near k = (0, 0.08, 0.12), where G₀W₀'s band is too near its own top to tell which is higher. Here k is in the reciprocal axes of the conventional cell.", "On r²SCAN's bands, all moved by one shift, the equation binds the lowest singlet exciton by 0.61 eV below the least direct gap, with an electronic permittivity of 3.94 in the random-phase approximation, after numerical corrections to the 0.60 and 0.59 eV that meshes of 54 and 108 k-points give. On G₀W₀'s own levels, by a run on a coarse mesh, that becomes 0.57 eV.", "The lowest singlet is dark, with an oscillator strength under 0.0001 per nm³. It sets the optical gap all the same, since it can still absorb a little, by itself or with a phonon. Where the first bright line lies isn't settled.", "Optical gap: 5.33 eV, with a numerical error of about 0.09 eV. The binding energy is taken off the band gap, which lies a little under the least direct one."], "on_the_method": {"uncertainty_of_the_calculation": {"optical gap": "0.09 eV"}}}, "run_times": {"this_calculation": ["G₀W₀@r²SCAN quasiparticle energies with their ground state, 4 runs (20 atoms): from 10 s (2 k-points, 711 bands, 100 eV screening cutoff) to 35 s (2 k-points, 1,417 bands, 165 eV screening cutoff) on 4 vCPUs (AMD EPYC), summing to 94 s.", "G₀W₀@r²SCAN quasiparticle energies with their ground state, 2 runs (20 atoms): 41 s (3×3×3 k-mesh, 711 bands, 100 eV screening cutoff) and 66 s (2 k-points, 2,724 bands, 260 eV screening cutoff) on 16 vCPUs (AMD EPYC).", "r²SCAN single point with band energies (20 atoms, 36 k-points, bands at 8 k-points): 7 s on 4 vCPUs (AMD EPYC 9R45).", "r²SCAN single point with band energies, 2 runs (20 atoms, 150 k-points): 9 s (bands at 53 k-points) and 9 s (bands at 16 k-points) on 16 vCPUs (AMD EPYC).", "r²SCAN DFPT permittivity and Born charges with their ground state (20 atoms, 54 k-points, 96-point k-mesh for the field's response in a reduced basis): 73 s on 16 vCPUs (AMD EPYC).", "BSE@r²SCAN singlet and triplet excitons with their ground state and RPA screening, 4 runs (20 atoms, 26 valence and 8 conduction bands, 223 empty bands in the screening, 50 eV screening cutoff): from 24 s (24 k-points) to 6.7 min (108 k-points) on 16 vCPUs, summing to 9.0 min.", "BSE@r²SCAN singlet and triplet excitons with their ground state and RPA screening (20 atoms, 24 k-points, 36 valence and 47 conduction bands, 728 empty bands in the screening, 110 eV screening cutoff): 7.5 min on 32 vCPUs (Intel Xeon).", "BSE@G₀W₀@r²SCAN singlet exciton with its quasiparticle energies and ground state (20 atoms, 54 k-points, 26 valence and 8 conduction bands, 631 empty bands in the screening, 100 eV screening cutoff): 33 min on 16 vCPUs (Intel Xeon).", "Together these used 16 vCPU-hours."]}}